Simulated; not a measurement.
{"formula": "V2NiGe", "space_group": "P4/mmm", "property": "magnetocrystalline anisotropy and orbital moments", "method": {"name": "r²SCAN with spin–orbit coupling, in the projected form, by second variation, summed by tetrahedra, without the spins' canting", "program": "dft", "known_error": "On 20 ferromagnetic metals in our tests, given their measured structures and orders, it had the measured easy direction for 16 and the anisotropy constant within a factor of two for 10, but another order can reverse its sign. r²SCAN has no unique form for spins that can tilt. On 60 random magnets with small cells, in the DFT code but with smearing, older PAW data and coarser k-meshes, the spin–orbit part in its multicollinear form, which we trust less, differed from the projected form's by a median of 21%, and had the other sign for 6."}, "notes": ["In the calculated order, spins are opposed in all of the V–V pairs at 2.53 Å and in none at 3.57 Å. The real crystal's pattern can be another.", "The anisotropy is for 0 K, and includes the dipolar energy. We haven't tested the orbital moments against measurements.", "The remaining notes are on the crystal's structure and ground state.", "r²SCAN can give a metal moments that are too large, or that the real one lacks, and can choose the wrong order."], "values": {"anisotropy_constant_MJ_per_m3": 0.22, "anisotropy_energy_meV_per_magnetic_atom": 0.035, "easy_axis": "c", "direction_is_clear_of_the_k_point_error": true, "orbital_moments_μB": {"spins along c": {"V": -0.013}, "spins along a": {"V": -0.008}}}, "structure": {"cell": {"a": 3.573, "c": 4.003}, "sites": [["V", "2e", 0, 0.5, 0.5], ["Ni", "1a", 0, 0, 0], ["Ge", "1c", 0.5, 0.5, 0]], "relaxed_in": "r²SCAN", "starting_structure": "a calculated one from the Alexandria database"}, "ground_state": {"method": "r²SCAN", "program": "dft", "energy_above_hull_meV_per_atom": 16, "magnetic_order": "antiferromagnetic"}, "notes_on_the_results": {"notes": ["Spin–orbit coupling is added to the collinear state by second variation. In r²SCAN the spin moments within atomic spheres are V ±1.14 μB.", "The easy axis is c. Spins at right angles to it, along a, cost 0.0350 meV per magnetic atom more, so K = 0.219 MJ/m³, to within about 0.005 from the k-points and how they are summed.", "In meV per magnetic atom, the energy along a less that along c is made of +0.0254 from spin–orbit coupling in second variation with smearing, −0.0001 from removing the smearing and +0.0097 from the dipolar fields between the atoms (without a sample's shape). Half the change in each element's spin–orbit energy is V +0.0188, Ni +0.0022, Ge +0.0042. That splits what two elements cause together equally between them, and would add up to the first part if second order were exact.", "Orbital moments are means over a site's atoms, projected on orthogonalised (Löwdin) atomic orbitals, in second variation, and positive where parallel to the atom's spin.", "The dipolar part is summed over the spin density of the run without spin–orbit coupling. It leaves out each atom's field on itself, taking an atom to be all the points that lie nearest to it. With touching spheres as the atoms, it would be +0.0109 meV per magnetic atom, in place of +0.0097.", "In its projected form, r²SCAN sees the spin density only along the direction that is being tested, so a tilt of the spins away from that direction has no exchange field. Symmetry lets the spins cant when they lie along some of these directions. The projected form leaves out the energy of that canting, which can exceed the whole anisotropy, and reverse its sign.", "The finest k-mesh has 3,456 points. The directions' energies are summed on it by tetrahedra, which have no smearing but converge more slowly with the k-mesh. The density, the spin and orbital moments and the elements' shares have a Gaussian smearing of 0.1 eV. The PAW data and the cutoff, of 528 eV, are the defaults of the DFT code."]}, "run_times": {"this_property": ["r²SCAN single point (8 atoms, 432 k-points, spin-polarised): 15 s on 4 vCPUs (Intel Xeon).", "NumPy and SciPy, dipolar sum over the spin density: 3 s on 4 vCPUs (Intel Xeon).", "r²SCAN single point with force-theorem magnetic anisotropy, continued from the converged state (8 atoms, 432 k-points, 3,456-point k-mesh for the non-self-consistent bands, spin-polarised): 2.2 min on 4 vCPUs (Intel Xeon).", "Together these used 10 vCPU-minutes."]}}